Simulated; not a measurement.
{"formula": "Mg8InGa2", "space_group": "C2/m", "property": "plasma frequency and Fermi velocity", "method": {"name": "r²SCAN", "program": "The DFT code and BoltzTraP2 26.3.1", "known_error": "In our tests on 28 metals, its plasma frequencies missed the measured ones by 13% in the median and were mostly too high, most of all in the magnets Fe and FeSn, at 1.7 and 2.6 times the measured."}, "notes": ["BoltzTraP2 interpolated the bands from 2071 irreducible k-points. The sums over the Fermi surface are at 300 K, without spin–orbit coupling. The plasma frequency is Drude's, unscreened. All electrons are taken to have one mean free path λ, which isn't calculated. Correlations that make electrons heavier are left out."], "structure": {"cell": {"a": 15.953, "b": 4.559, "c": 7.058, "beta": 114.97}, "sites": [["Mg", "4i", 0.0971, 0, 0.4645], ["Mg", "4i", 0.1742, 0, 0.9313], ["Mg", "4i", 0.3186, 0, 0.7306], ["Mg", "4i", 0.4708, 0, 0.2445], ["In", "2a", 0, 0, 0], ["Ga", "4i", 0.3145, 0, 0.3271]], "relaxed_in": "r²SCAN", "starting_structure": "a calculated one from the Alexandria database"}, "values": {"plasma_frequency_eV": 5.47, "rms_fermi_velocity_1e5_m_per_s": 8.4, "resistivity_times_mean_free_path_1e-16_ohm_m2": 14.6, "lowest_plasma_frequency_eV": 5.27, "highest_plasma_frequency_eV": 5.59, "resistivity_times_mean_free_path_along_best_axis_1e-16_ohm_m2": 13.9, "resistivity_times_mean_free_path_along_worst_axis_1e-16_ohm_m2": 15.8}, "ground_state": {"method": "r²SCAN", "program": "dft", "energy_above_hull_meV_per_atom": 31, "magnetic_order": "none"}, "notes_on_the_results": {"notes": ["The plasma frequency is 5.59 eV at 6° from a, 5.55 at 6° from the normal to the ab plane and 5.27 along b, with a root mean square of 5.47. On their own k-mesh, these sums have 0.34 states per eV and atom at the Fermi level.", "The resistivity times λ is 13.9 × 10⁻¹⁶ Ω m² at 12° from a, 14.2 at 12° from the normal to the ab plane and 15.8 along b, with a harmonic mean of 14.6."]}, "run_times": {"this_property": ["r²SCAN single point with band energies, 7 runs (11 atoms, 192 k-points): from 10 s (bands at 94 k-points) to 49 s (bands at 2,071 k-points) on 16 vCPUs (AMD EPYC), summing to 2.2 min.", "BoltzTraP2, band interpolation and Boltzmann transport, 4 runs (11 atoms, 8 bands): from 12 s (94 irreducible k-points) to 41 s (2,071 irreducible k-points) on 4 vCPUs (AMD EPYC), summing to 85 s.", "Together these used 42 vCPU-minutes."]}}